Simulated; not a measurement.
{"formula": "Mn2WAl", "space_group": "P4/mmm", "property": "magnetocrystalline anisotropy and orbital moments", "method": {"name": "r²SCAN with spin–orbit coupling, in the projected form, by second variation, summed by tetrahedra, without the spins' canting", "program": "dft", "known_error": "On 20 ferromagnetic metals in our tests, given their measured structures and orders, it had the measured easy direction for 16 and the anisotropy constant within a factor of two for 10, but another order can reverse its sign. r²SCAN has no unique form for spins that can tilt. On 60 random magnets with small cells, in the DFT code but with smearing, older PAW data and coarser k-meshes, the spin–orbit part in its multicollinear form, which we trust less, differed from the projected form's by a median of 21%, and had the other sign for 6."}, "notes": ["With so heavy an element, second variation can be a third off a self-consistent result.", "The anisotropy is for 0 K, and includes the dipolar energy. We haven't tested the orbital moments against measurements.", "The remaining notes are on the crystal's structure and ground state.", "r²SCAN can give a metal moments that are too large, or that the real one lacks, and can choose the wrong order."], "caution": "The crystal's structure or ground state is in some doubt; see the notes after the results.", "values": {"anisotropy_constant_MJ_per_m3": 8.34, "anisotropy_energy_meV_per_magnetic_atom": 1.4, "easy_axis": "c", "direction_is_clear_of_the_k_point_error": true, "orbital_moments_μB": {"spins along c": {"Mn": 0.03}, "spins along a": {"Mn": 0.014}}}, "structure": {"cell": {"a": 4.201, "c": 3.079}, "sites": [["Mn", "2e", 0, 0.5, 0.5], ["W", "1a", 0, 0, 0], ["Al", "1c", 0.5, 0.5, 0]], "relaxed_in": "r²SCAN", "starting_structure": "a calculated one from the Open Quantum Materials Database"}, "ground_state": {"method": "r²SCAN", "program": "dft", "energy_above_hull_meV_per_atom": 113, "magnetic_order": "antiferromagnetic"}, "notes_on_the_results": {"notes": ["In the calculated order, spins are parallel out to 2.97 Å, and opposed in all of the Mn–Mn pairs at 3.08 Å and in none at 4.20 Å. The real crystal's pattern can be another.", "Spin–orbit coupling is added to the collinear state by second variation. In r²SCAN the spin moments within atomic spheres are Mn ±2.67 μB.", "The easy axis is c. Spins at right angles to it, along a, cost 1.41 meV per magnetic atom more, so K = 8.34 MJ/m³, to within about 0.11 from the k-points and how they are summed.", "In meV per magnetic atom, the energy along a less that along c is made of +1.50 from spin–orbit coupling in second variation with smearing, +0.00 from removing the smearing and −0.09 from the dipolar fields between the atoms (without a sample's shape). Half the change in each element's spin–orbit energy is Mn −0.10, W +1.42, Al −0.01. That splits what two elements cause together equally between them, and would add up to the first part if second order were exact.", "Orbital moments are means over a site's atoms, projected on orthogonalised (Löwdin) atomic orbitals, in second variation, and positive where parallel to the atom's spin.", "The dipolar part is summed over the spin density of the run without spin–orbit coupling. It leaves out each atom's field on itself, taking an atom to be all the points that lie nearest to it.", "In its projected form, r²SCAN sees the spin density only along the direction that is being tested, so a tilt of the spins away from that direction has no exchange field. Symmetry lets the spins cant when they lie along some of these directions. The projected form leaves out the energy of that canting, which can exceed the whole anisotropy, and reverse its sign.", "The finest k-mesh has 3,456 points. The directions' energies are summed on it by tetrahedra, which have no smearing but converge more slowly with the k-mesh. The density, the spin and orbital moments and the elements' shares have a Gaussian smearing of 0.1 eV. The PAW data and the cutoff, of 528 eV, are the defaults of the DFT code.", "The remaining notes are on the crystal's structure and ground state.", "Another structure of this formula, one from the Materials Project in space group Fm-3m, lies 19 meV per atom below the crystal."]}, "run_times": {"this_property": ["r²SCAN single point (8 atoms, 432 k-points, spin-polarised): 27 s on 4 vCPUs (Intel Xeon).", "NumPy and SciPy, dipolar sum over the spin density: 6 s on 4 vCPUs (Intel Xeon).", "r²SCAN single point with force-theorem magnetic anisotropy, continued from the converged state (8 atoms, 432 k-points, 3,456-point k-mesh for the non-self-consistent bands, spin-polarised): 4.8 min on 4 vCPUs (Intel Xeon).", "Together these used 21 vCPU-minutes."]}}